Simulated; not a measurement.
{"formula": "AlN", "space_group": "F-43m", "property": "surface energy and band edges", "of": {"face": "(1 1 1)", "terminations": ["N, with Al at 0.63 Å beneath it as cut", "Al, with N at 0.63 Å beneath it as cut"]}, "method": {"name": "r²SCAN on a slab", "program": "dft"}, "notes": ["The cut breaks 12.1 Al–N (1.89 Å) bonds per nm², for the two new faces together.", "The slab's two sides differ, so its energy and stress are their means, and any pair of numbers is in the order of the terminations.", "The slab is bare and stoichiometric. A learned potential (PET-OMat) chose its cut.", "The remaining notes are on the crystal's structure and ground state.", "The gap in r²SCAN is typically 20 to 30% too narrow, by our tests."], "caution": "Some of these results are doubtful; see the notes after them.", "values": {"mean_surface_energy_J_per_m2": null, "ionisation_energy_eV": null, "electron_affinity_eV": null}, "structure": {"cell": {"a": 4.37}, "sites": [["Al", "4a", 0, 0, 0], ["N", "4c", 0.25, 0.25, 0.25]], "relaxed_in": "r²SCAN", "starting_structure": "a calculated one from the Materials Cloud three-dimensional crystals database, as copied in the data set Massive Atomic Diversity", "slab": {"atoms": 16, "thickness_A": 20.2, "surface_cell": {"a": 3.09, "b": 3.09, "gamma": 120.0}}}, "ground_state": {"method": "r²SCAN", "program": "dft", "energy_above_hull_meV_per_atom": 24, "magnetic_order": "none"}, "notes_on_the_results": {"notes": ["As cut, the slab has an electric field inside, from a polar cut or from charge that passes between its sides, and it wasn't relaxed. Another termination of this face needn't have one. Such a field tilts a slab's levels, and makes its energy depend on its thickness. So its figures are unreliable, and none is given as a value.", "The remaining notes are on the crystal's structure and ground state.", "The crystal lies 24 meV per atom above another structure of this formula, a measured one (COD 9008860) in space group P6_3mc."], "on_the_method": {"known_error": "None applies, since it gives no value."}}, "run_times": {"this_property": ["The learned potential PET-OMat, first guess at the structure, which DFT may not use (2 atoms): 9 s on 4 vCPUs (Intel Xeon).", "The learned potential PET-OMat, screening and relaxations of candidate slabs, 3 runs (at most 128 atoms): from 29 s (1 face) to 94 s (7 faces) on 16 vCPUs (AMD EPYC), summing to 3.2 min.", "r²SCAN relaxation in a fixed cell (20 atoms, 24 k-points, cell with vacuum, 4 steps): 14 s on 4 vCPUs (AMD EPYC 9R14).", "r²SCAN relaxation in a fixed cell (28 atoms, 24 k-points, cell with vacuum, 4 steps): 10 s on 16 vCPUs (AMD EPYC).", "r²SCAN single point, 10 runs: from 5 s (2 atoms, 490 k-points) to 54 s (2 atoms, 9,360 k-points) on 4 vCPUs, summing to 2.7 min.", "r²SCAN single point, 2 runs (40 atoms, cell with vacuum): 20 s (21 k-points) and 72 s (144 k-points) on 16 vCPUs (AMD EPYC).", "r²SCAN single point with band energies (28 atoms, 35 k-points, bands at 44 k-points, cell with vacuum): 13 s on 16 vCPUs (AMD EPYC).", "r²SCAN single point with band energies, 2 runs (2 atoms, bands at 1 k-point): 4 s (6×6×6 k-mesh) and 4 s (7×7×7 k-mesh) on 4 vCPUs (AMD EPYC).", "HSE06 single point with band energies (2 atoms, 6×6×6 k-mesh, bands at 1 k-point): 5 s on 16 vCPUs (Intel Xeon).", "HSE06 single point (20 atoms, 12 k-points, cell with vacuum): 28 s on 16 vCPUs (AMD EPYC).", "Together these used 1.7 vCPU-hours.", "These runs were for 3 cuts of its faces together."]}}